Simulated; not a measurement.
{"title": "HF breaking the Si–O back bond of (*O)₃SiH, with H₂O as the proton's relay, on α-cristobalite SiO₂(101) with 4.9 single silanols per nm²", "sort": "cleavage of a back bond", "process": "chemical etching, by neutral molecules or atoms in a vacuum, with no ions, light or solvent", "equation": "(*O)₃SiH + HF(g) + H₂O(g) → (*O)₂SiHF + *OH + H₂O(g)", "notation": "A star marks an atom that is bound to the rest of the solid, a dot a dangling bond, and (g) one molecule or atom in the gas.", "surface": "α-cristobalite SiO₂(101) with 4.9 single silanols per nm². On the reacting Si atom, H took the place of OH.", "molecules": ["HF, hydrogen fluoride", "H₂O, water"], "series": [{"series": "A molecule breaks one of a surface atom's bonds (the etchant: HF; the surface: α-cristobalite SiO₂(101) with 4.9 single silanols per nm²; the site: 1; the bond: to *O (a back bond); the atom's end groups: H; the atom's bonds to the solid: 3)", "what_changes": "the proton's relay", "here": "H₂O"}, {"series": "A molecule breaks one of a surface atom's bonds (the etchant: HF; the proton's relay: H₂O; the surface: α-cristobalite SiO₂(101) with 4.9 single silanols per nm²; the site: 1; the bond: to *O (a back bond); the atom's bonds to the solid: 3)", "what_changes": "the atom's end groups", "here": "H"}, {"series": "A molecule breaks one of a surface atom's bonds (the etchant: HF; the proton's relay: H₂O; the atom's end groups: H; the atom's bonds to the solid: 3; the kind of bond: one to the solid)", "what_changes": "the surface and its site, and where an atom has unlike bonds the one that breaks", "here": "α-cristobalite SiO₂(101) with 4.9 single silanols per nm²; site 1; (*O)₃SiH; bond to *O (a back bond)"}], "method": {"slab": "The slab was cut from the bulk crystal, with two sheets of tetrahedra. Its lowest layers are held at the bulk's places, and their cut bonds are capped with H. Its top was annealed with the learned potential PET-MAD-S 1.6, and r²SCAN+rVV10 then chose among several forms. For this record DFT relaxed all but the 40 held atoms of the slab's 111 (Si₃₂H₁₆O₆₃), in a periodic cell of 12.86 by 12.86 Å at 99° (1.63 nm²) that is 25 Å high. The cell's sides and the held atoms' places were set beforehand, with our DFT code, another plane-wave PAW code.", "dft": "Plane-wave PAW DFT in VASP 6.6.1, with a cutoff of 500 eV, the Γ point alone, Gaussian smearing of 0.01 eV and a dipole correction. Each gas is one molecule in a box, at the same cutoff. The PAW datasets are VASP's F_GW_new, H_GW, O_GW_new and Si, whose projectors are applied in real space on slabs. Structures were converged on r²SCAN+rVV10's own forces, to 0.03 eV/Å unless a doubt says otherwise, by our optimiser, in which a learned potential only chooses the next point. Each energy is then a single point from a fresh start, with its total moment held at a whole number. Where a closed shell on a slab had orbitals that polarise easily, or a narrow gap, a start with opposed moments was tried too, and a triplet if that won, if the gap was narrow or, in r²SCAN+rVV10, if one atom had filled and empty levels close together. A molecule with a small gap was tried at other total moments. Other methods began from r²SCAN+rVV10's moments, and on a slab kept an open shell's total. The lowest state is given, and that search can miss a lower one. The values in HSE06-D3(BJ), rev-vdW-DF2 and RPBE are such single points on r²SCAN+rVV10's structures, and not those methods' own minima or saddles. RPBE has no dispersion term, so can put a state that dispersion binds, as it does a large adsorbed molecule, far too high. Short launches in RPBE start each run, seed its spins, and print the charges of r²SCAN+rVV10's orbitals, which they then hold still. Their energies and forces, of which VASP can warn, aren't used. HSE06's exact exchange is on VASP's coarser grid (PRECFOCK = Fast), which by an estimate puts about 1% of such cases off by 0.02 to 0.05 eV, or over 10% of a small value.", "search": "Paths were searched with the potential PET-MAD (PET-MAD-S 1.6, learned from r²SCAN without spin), with D3(BJ) added. From 3 choices of reacting atoms it relaxed 179 poses with the bonds half made, tried to climb from 26 of them to saddles, and drove the bonds from 16 other starts, and found 38 paths, repeats included. 9 of the lowest paths were then tried in DFT. The record gives one that runs downhill from the gas if there is one, and otherwise the lowest, preferring those without side reactions. Each saddle has a negative curvature in DFT, and was followed down on both sides. A lower path, or another reaction altogether, may exist. Any barrier between the gas and the path's start wasn't searched for in DFT. Beside those counts, a second search from 40 new starts, with another learned potential, offered DFT two further paths. The lowest product was also sought by a second search, from new starts. Adsorbed forms were then sought again, by 236 relaxations on PET-MAD, this time also keeping those in which a proton passes to a base. DFT relaxed none of the new forms.", "clusters": "A value “on a cluster” is the slab's in HSE06-D3(BJ), plus the named method's less HSE06-D3(BJ)'s on H9FO4Si2, which is cut from each structure around the reacting atoms, with H on its 5 cut bonds. A gas is its own cluster. Those runs are PySCF's, all-electron and scalar-relativistic (X2C), with density fitting and no counterpoise correction. The functionals are in x2c-TZVPPall with added diffuse functions, and the VV10 and rVV10 terms are evaluated on densities that were converged without them. CCSD(T) is on restricted Hartree–Fock orbitals in x2c-TZVPPall, with a frozen core, and without the empty natural orbitals that MP2 and HSE06 hardly fill. MP2 adds those orbitals and the step to x2c-QZVPPall with diffuse functions, without extrapolating. Whatever the cluster leaves out, such as most of a molecule's binding by dispersion, stays the hybrid's. As a test of the cut, the change from r²SCAN+rVV10 to HSE06-D3(BJ) in the barrier differs by 0.05 eV between cluster and slab, or 4% of that value. In six steps of deposition, ωB97M-V's values on a cluster lay a mean 0.07 eV (6%) from its values on the whole slab in our DFT code, mostly binding more, and 0.19 eV (25%) for one adsorption.", "zero_point_terms": "They are harmonic, from the vibrations of 11 atoms at and around the reacting bonds, with all the others held. DFT's are from central differences of 0.03 Å, which soften the turning of an X–H, so that a free H₂'s or HF's reads up to about 200i cm⁻¹. "}, "known_errors": ["Where 17 saddles from the same search were set against experiments, mostly for small molecules on silicon and metals, r²SCAN+rVV10's energy from the gas was off by 0.38 eV on average (70% of their mean size), and too low in 16. Against seven measured activation energies of eliminations from silanes, halodisilanes and germanes in the gas, r²SCAN+rVV10 with zero-point terms was off by 0.18 eV on average (8%), and missed our mark on the changes between like reactions (0.28 eV off, or about 100% of their mean size). On those molecules ωB97M-V (7%) and CCSD(T) (5%) met our marks. The highest step of one atom's removal didn't predict the measured activation energies of eight whole etches of Si and SiO₂, and missed our mark. Three of those, all by halogens or their atoms, had a stage for which no path to a stable product was found, and the other five were off by 0.8 eV on average (about 80%). These checks, and any counts of repeated searches, are from calculations in our DFT code, another code. The quickest 26 of 28 steps that were searched afresh in both codes had the same sort of outcome, though in one a search found only a part of the path. Their r²SCAN+rVV10 barriers and other energies differed by a mean 0.018 eV (under 2%), and by at most 0.05 eV but for two reaction energies (0.13 and 0.28 eV), whose searches probably found different products. The other 2 weren't compared.", "In a random 44 steps with a whole barrier, a harder search from another seed moved that by a mean 0.04 eV (3%), and lowered no highest saddle by over 0.05 eV, but in two it found only a barrier 0.3 or 0.5 eV (5 or 48%) higher. Of eight with a partial or stray path, it lowered one by 1.05 eV (75% of those barriers' mean). Of 11 with no barrier, it gave a saddle in one. ", "Energies are electronic ones, extrapolated to no smearing, with no zero-point, thermal or entropy terms and no spin–orbit coupling. They hold for this slab and coverage, and the slab's size wasn't varied for this case.", "A lower adsorbed form may still lie nearby. "], "reacting_bonds": {"mechanism_searched": "The reacting Si atom gains F, and the O atom from which it parts gains H. The proton goes by way of H₂O, which takes it and gives up one of its own.", "site_and_mechanism": "by a relay", "bonds_to_form": ["Si81–F112", "O114–H113", "O85–H115"], "bonds_to_break": ["F112–H113", "O114–H115", "Si81–O85"]}, "outcome": "One saddle was found on the path. The step's largest rise is from the adsorbed complex to the products apart.", "values": [{"quantity": "barrier", "definition": "The energy of the saddle less that of the adsorbed complex. The path itself starts 0.17 eV above the latter, and no barrier between those two was calculated.", "eV": {"r²SCAN+rVV10": 1.12, "CCSD(T) on a cluster": 1.33, "HSE06-D3(BJ)": 1.25, "rev-vdW-DF2": 1.13, "RPBE": 1.37, "ωB97M-V on a cluster": 1.22}, "agreement": "The slab's 3 methods with dispersion span 0.13 eV, or 12% of r²SCAN+rVV10's value.", "zero_point_term_to_add_eV": {"r²SCAN+rVV10": -0.05}}, {"quantity": "saddle's energy from the gas", "definition": "The energy of the saddle less that of the reactants apart. It's negative where the saddle lies below the gas's level.", "eV": {"r²SCAN+rVV10": -0.24, "CCSD(T) on a cluster": 0.13, "HSE06-D3(BJ)": -0.04, "rev-vdW-DF2": -0.16, "RPBE": 0.59, "ωB97M-V on a cluster": -0.03}, "agreement": "The slab's 3 methods with dispersion agree on the sign, and span 0.20 eV, or 83% of r²SCAN+rVV10's value. RPBE, without dispersion, has the opposite sign to r²SCAN+rVV10. CCSD(T) on a cluster has the opposite sign to r²SCAN+rVV10.", "zero_point_term_to_add_eV": {"r²SCAN+rVV10": 0.14}}, {"quantity": "reverse barrier", "definition": "The energy of the saddle less that of the path's end.", "eV": {"r²SCAN+rVV10": 0.31, "CCSD(T) on a cluster": 0.5, "HSE06-D3(BJ)": 0.37, "rev-vdW-DF2": 0.21, "RPBE": 0.29, "ωB97M-V on a cluster": 0.4}, "agreement": "The slab's 3 methods with dispersion span 0.16 eV, or 52% of r²SCAN+rVV10's value.", "zero_point_term_to_add_eV": {"r²SCAN+rVV10": -0.07}}, {"quantity": "largest rise", "definition": "Each method's own largest rise from one state to a later one, between the reactants and the products, among the states that it calculated. In r²SCAN+rVV10 it's from the adsorbed complex to the products apart. In r²SCAN+rVV10 its surface after the step lies 0.49 eV above the lowest product found, so a better way to the gas may need up to that much less.", "eV": {"r²SCAN+rVV10": 1.34, "CCSD(T) on a cluster": 1.33, "HSE06-D3(BJ)": 1.38, "rev-vdW-DF2": 1.41, "RPBE": 1.37, "ωB97M-V on a cluster": 1.29}, "agreement": "The slab's 3 methods with dispersion span 0.07 eV, or 5% of r²SCAN+rVV10's value.", "zero_point_term_to_add_eV": {"r²SCAN+rVV10": -0.09}}, {"quantity": "adsorption energy", "definition": "The energy of the adsorbed complex less that of the reactants apart. It's negative where the gas binds, before it reacts. Only places near the reacting sites were searched.", "eV": {"r²SCAN+rVV10": -1.36, "CCSD(T) on a cluster": -1.2, "HSE06-D3(BJ)": -1.29, "rev-vdW-DF2": -1.29, "RPBE": -0.79, "ωB97M-V on a cluster": -1.24}, "agreement": "The slab's 3 methods with dispersion agree on the sign, and span 0.07 eV, or 5% of r²SCAN+rVV10's value. RPBE, without dispersion, has the same sign as r²SCAN+rVV10.", "zero_point_term_to_add_eV": {"r²SCAN+rVV10": 0.19}}, {"quantity": "reaction energy", "definition": "The energy of the products apart less that of the reactants apart. It's negative where the step releases energy. The surface after was relaxed from this path's end, and may not be in its lowest form.", "eV": {"r²SCAN+rVV10": -0.02, "CCSD(T) on a cluster": 0.09, "HSE06-D3(BJ)": 0.09, "rev-vdW-DF2": 0.11, "RPBE": 0.53, "ωB97M-V on a cluster": 0.05}, "agreement": "The slab's 3 methods with dispersion lie on both sides of zero, and span 0.13 eV.", "zero_point_term_to_add_eV": {"r²SCAN+rVV10": 0.1}}, {"quantity": "reaction energy to the lowest product found", "definition": "The same equation's energy, to the lowest product of a separate search over sites and conformers, which a learned potential proposed and DFT relaxed. No path to that product was calculated. This case's series take this value. Its route or site: by a relay. In it O57 is bonded to H115 and Si53; Si81 is bonded to H111, F112, O85 and O78; F112 is bonded to Si81; H115 is bonded to O57.", "eV": {"r²SCAN+rVV10": -0.51, "HSE06-D3(BJ)": -0.38, "rev-vdW-DF2": -0.42, "RPBE": -0.14}, "agreement": "The slab's 3 methods with dispersion agree on the sign, and span 0.13 eV, or 25% of r²SCAN+rVV10's value. RPBE, without dispersion, has the same sign as r²SCAN+rVV10."}, {"quantity": "reaction energy before anything leaves", "definition": "The energy of the path's end less that of the reactants apart.", "eV": {"r²SCAN+rVV10": -0.55, "CCSD(T) on a cluster": -0.37, "HSE06-D3(BJ)": -0.4, "rev-vdW-DF2": -0.38, "RPBE": 0.3, "ωB97M-V on a cluster": -0.43}, "agreement": "The slab's 3 methods with dispersion agree on the sign, and span 0.17 eV, or 31% of r²SCAN+rVV10's value. RPBE, without dispersion, has the opposite sign to r²SCAN+rVV10.", "zero_point_term_to_add_eV": {"r²SCAN+rVV10": 0.2}}, {"quantity": "desorption energy of what leaves", "definition": "The energy of the products apart less that of the path's end. It includes the surface's relaxation afterwards, and no barrier to it was searched for. In r²SCAN+rVV10 its surface after the step lies 0.49 eV above the lowest product found, so a better way to the gas may need up to that much less.", "eV": {"r²SCAN+rVV10": 0.52, "CCSD(T) on a cluster": 0.46, "HSE06-D3(BJ)": 0.49, "rev-vdW-DF2": 0.49, "RPBE": 0.23, "ωB97M-V on a cluster": 0.48}, "agreement": "The slab's 3 methods with dispersion agree on the sign, and span 0.03 eV, or 6% of r²SCAN+rVV10's value. RPBE, without dispersion, has the same sign as r²SCAN+rVV10.", "zero_point_term_to_add_eV": {"r²SCAN+rVV10": -0.1}}], "rate_constants": {"about": "log₁₀ of rates in s⁻¹ over one saddle at one site, by harmonic transition-state theory. Each takes its method's energies, and r²SCAN+rVV10's quantum vibrations of the atoms that the zero-point terms cover, with those under 50 cm⁻¹ raised to that. The spread is that of the methods with dispersion. It isn't the whole error, since tunnelling, other paths, anharmonic motion and the other atoms' entropy are left out. None is given where a barrier is too low for the theory, or from a molecule that the method binds by under 3kT. They haven't been checked against measurements, and aren't rates of growth or etching.", "tables": [{"of": "From the adsorbed complex over the saddle. The molecule can desorb instead, so this doesn't rank gases by how readily they react. The products lie above this saddle, so the whole step can be far slower.", "rates": [{"celsius": 25, "log10_per_second": {"r²SCAN+rVV10": -6.5, "CCSD(T) on a cluster": -9.9, "HSE06-D3(BJ)": -8.6, "rev-vdW-DF2": -6.6, "RPBE": -10.7, "ωB97M-V on a cluster": -8.0}, "spread_in_decades": 3.4}, {"celsius": 250, "log10_per_second": {"r²SCAN+rVV10": 1.2, "CCSD(T) on a cluster": -0.8, "HSE06-D3(BJ)": 0.0, "rev-vdW-DF2": 1.1, "RPBE": -1.2, "ωB97M-V on a cluster": 0.3}, "spread_in_decades": 2.0}, {"celsius": 600, "log10_per_second": {"r²SCAN+rVV10": 5.3, "CCSD(T) on a cluster": 4.1, "HSE06-D3(BJ)": 4.5, "rev-vdW-DF2": 5.2, "RPBE": 3.8, "ωB97M-V on a cluster": 4.7}, "spread_in_decades": 1.2}]}, {"of": "Backwards from the path's end over the saddle. The molecule can desorb instead, so this doesn't rank gases by how readily they react.", "rates": [{"celsius": 25, "log10_per_second": {"r²SCAN+rVV10": 7.5, "CCSD(T) on a cluster": 4.2, "HSE06-D3(BJ)": 6.5, "rev-vdW-DF2": 9.1, "RPBE": 7.8, "ωB97M-V on a cluster": 5.9}, "spread_in_decades": 4.9}, {"celsius": 250, "log10_per_second": {"r²SCAN+rVV10": 9.0, "CCSD(T) on a cluster": 7.1, "HSE06-D3(BJ)": 8.4, "rev-vdW-DF2": 9.9, "RPBE": null, "ωB97M-V on a cluster": 8.1}, "spread_in_decades": 2.8}, {"celsius": 600, "log10_per_second": {"r²SCAN+rVV10": 9.8, "CCSD(T) on a cluster": 8.6, "HSE06-D3(BJ)": 9.4, "rev-vdW-DF2": 10.3, "RPBE": null, "ωB97M-V on a cluster": 9.2}, "spread_in_decades": 1.7}]}]}, "states": {"about": "All of these are r²SCAN+rVV10's, unless a key names another method. An atom's number is its place in the cell, and a bonded neighbour is any atom within about 1.3 times the sum of the covalent radii, which at a saddle can be a mere contact. Energies count from the surface before the step, with any arriving gas far away. An imaginary wavenumber is from DFT's curvature along a direction that the optimiser's model gave, so its size is roughly a lower limit. Stiff vibrations are the harmonic ones above 1300 cm⁻¹, of the atoms around the reacting bonds alone. A slab's gap and edges are those of the whole thin slab at its k-points, surface states and underside included, so they aren't the material's own. Where a molecule has no bound empty level, its LUMO is a state of its box. The dipole is the whole cell's, and is positive where its positive end is on top. Bader's charges are from VASP's smooth valence density, in basins that critic2 found, and in tests lay up to 0.23 e from those of our DFT code (about 6% of Si's, and 10% of H's). ", "in_order": [{"state": "the surface before the step", "is": "a minimum", "lengths_Å": {"Si81–O85": 1.62}, "stiff_vibrations_per_cm": [2311], "bonded_neighbours_Å": {"Si81": "H111 1.46, O85 1.62, O78 1.63, O57 1.63", "O85": "Si61 1.61, Si81 1.62"}, "bader_charges_e": {"Si81": 3.11, "O85": -1.62}, "gap_eV": {"r²SCAN+rVV10": 6.71, "HSE06-D3(BJ)": 7.73}, "band_edges_from_the_vacuum_eV": {"r²SCAN+rVV10": {"highest_filled": -8.08, "lowest_empty": -1.38}, "HSE06-D3(BJ)": {"highest_filled": -9.0, "lowest_empty": -1.27}}, "dipole_e_Å": 0.05, "angles_deg": {"Si81–O85–Si61": 142}}, {"state": "the first arriving gas", "is": "a molecule of HF", "lengths_Å": {"F112–H113": 0.92}, "stiff_vibrations_per_cm": [4055], "bonded_neighbours_Å": {"F112": "H113 0.92", "H113": "F112 0.92"}, "bader_charges_e": {"F112": -0.77, "H113": 0.77}, "homo_lumo_gap_eV": {"r²SCAN+rVV10": 9.72, "HSE06-D3(BJ)": 10.73}}, {"state": "the second arriving gas", "is": "a molecule of H₂O", "lengths_Å": {"O114–H115": 0.96}, "stiff_vibrations_per_cm": [1629, 3778, 3882], "bonded_neighbours_Å": {"O114": "H115 0.96, H116 0.96", "H115": "O114 0.96"}, "bader_charges_e": {"O114": -1.25, "H115": 0.62}, "homo_lumo_gap_eV": {"r²SCAN+rVV10": 7.19, "HSE06-D3(BJ)": 7.95}}, {"state": "the adsorbed complex", "is": "a minimum off the path, the lowest that was found with the gas whole, which may lie at another site", "energy_eV": -1.36, "lengths_Å": {"O114–H113": 1.46, "F112–H113": 0.99, "O114–H115": 0.97, "F112–H102": 1.62, "H116–O97": 1.86}, "stiff_vibrations_per_cm": [1658, 2314, 2704, 3532, 3723], "bonded_neighbours_Å": {"O97": "H101 0.97, Si73 1.64", "H102": "O98 0.99", "F112": "H113 0.99", "H113": "F112 0.99", "O114": "H115 0.97, H116 0.98", "H115": "O114 0.97", "H116": "O114 0.98"}, "bader_charges_e": {"O97": -1.48, "H102": 0.71, "F112": -0.82, "H113": 0.77, "O114": -1.3, "H115": 0.65, "H116": 0.69, "sum over the atoms from the gas": -0.01}, "gap_eV": {"r²SCAN+rVV10": 6.69, "HSE06-D3(BJ)": 7.79}, "dipole_e_Å": -0.32}, {"state": "the path's start", "is": "a minimum", "energy_eV": -1.19, "lengths_Å": {"Si81–F112": 3.86, "O114–H113": 1.51, "O85–H115": 1.99, "F112–H113": 0.98, "O114–H115": 0.97, "Si81–O85": 1.64}}, {"state": "the saddle", "is": "a saddle", "energy_eV": -0.24, "lengths_Å": {"Si81–F112": 1.74, "O114–H113": 0.98, "O85–H115": 1.25, "F112–H113": 1.79, "O114–H115": 1.18, "Si81–O85": 1.77}, "angles_deg": {"H113–F112–Si81": 126, "O85–Si81–F112": 85, "F112–H113–O114": 124, "H115–O114–H113": 96, "O114–H115–O85": 175, "Si81–O85–H115": 112}, "stiff_vibrations_per_cm": [1327, 1598, 1792, 2173, 3294, 3532], "bonded_neighbours_Å": {"Si81": "H111 1.48, O78 1.65, O57 1.73, O85 1.77, F112 1.74", "O85": "H115 1.25, Si61 1.65, Si81 1.77", "F112": "Si81 1.74", "H113": "O114 0.98", "O114": "H113 0.98, H116 0.99, H115 1.18", "H115": "O114 1.18, O85 1.25"}, "bader_charges_e": {"Si81": 3.13, "O85": -1.56, "F112": -0.87, "H113": 0.71, "O114": -1.33, "H115": 0.67}, "gap_eV": {"r²SCAN+rVV10": 5.65, "HSE06-D3(BJ)": 6.53}, "dipole_e_Å": 0.22}, {"state": "the path's end", "is": "a minimum", "energy_eV": -0.55, "lengths_Å": {"Si81–F112": 1.58, "O114–H113": 0.96, "O85–H115": 0.99, "F112–H113": 3.22, "O114–H115": 1.72, "Si81–O85": 2.73}, "stiff_vibrations_per_cm": [1627, 2371, 3322, 3612, 3835], "bonded_neighbours_Å": {"Si81": "H111 1.46, F112 1.58, O57 1.62, O78 1.63", "O85": "H115 0.99, Si61 1.60", "F112": "Si81 1.58", "H113": "O114 0.96", "O114": "H113 0.96, H116 0.97", "H115": "O85 0.99"}, "bader_charges_e": {"Si81": 3.11, "O85": -1.5, "F112": -0.85, "H113": 0.64, "O114": -1.28, "H115": 0.7}, "gap_eV": {"r²SCAN+rVV10": 6.31, "HSE06-D3(BJ)": 7.23}, "dipole_e_Å": 0.17}, {"state": "the surface after the step", "is": "a minimum", "lengths_Å": {"Si81–F112": 1.59, "O85–H115": 0.96, "Si81–O85": 2.82}, "stiff_vibrations_per_cm": [2389, 3847], "bonded_neighbours_Å": {"Si81": "H111 1.45, F112 1.59, O57 1.62, O78 1.63", "O85": "H115 0.96, Si61 1.61", "F112": "Si81 1.59", "H115": "O85 0.96"}, "bader_charges_e": {"Si81": 3.1, "O85": -1.47, "F112": -0.85, "H115": 0.68}, "gap_eV": {"r²SCAN+rVV10": 6.55, "HSE06-D3(BJ)": 7.49}, "band_edges_from_the_vacuum_eV": {"r²SCAN+rVV10": {"highest_filled": -7.89, "lowest_empty": -1.34}, "HSE06-D3(BJ)": {"highest_filled": -8.75, "lowest_empty": -1.26}}, "dipole_e_Å": 0.09}, {"state": "the leaving gas", "is": "a molecule of H₂O", "lengths_Å": {"O114–H113": 0.96}, "stiff_vibrations_per_cm": [1635, 3782, 3885], "bonded_neighbours_Å": {"H113": "O114 0.96", "O114": "H113 0.96, H116 0.96"}, "bader_charges_e": {"H113": 0.62, "O114": -1.24}, "homo_lumo_gap_eV": {"r²SCAN+rVV10": 7.19, "HSE06-D3(BJ)": 7.95}}]}, "structures": {"about": "Positions in Å of the reacting groups and the atoms that hold them, with the vacuum along +z. The minima and saddles are r²SCAN+rVV10's. The slab is periodic in its plane, so two bonded atoms may be printed a cell apart.", "the path's start": "O57 5.30 11.21 11.64; Si61 7.41 14.07 11.85; O78 3.75 13.17 12.40; Si81 5.08 12.34 12.79; O85 6.34 13.38 12.85; H111 4.94 11.75 14.12; F112 3.23 14.27 15.57; H113 4.11 14.66 15.38; O114 5.52 15.09 15.11; H115 5.92 14.57 14.40; H116 5.73 16.01 14.90", "the saddle": "O57 5.44 11.47 11.64; Si61 7.41 14.03 11.79; O78 3.69 13.09 12.43; Si81 5.00 12.33 13.07; O85 6.40 13.41 12.94; H111 4.93 11.08 13.87; F112 4.72 13.15 14.58; H113 5.63 14.55 15.22; O114 6.53 14.81 14.92; H115 6.52 14.14 13.95; H116 6.57 15.78 14.70", "the path's end": "O57 5.33 11.20 11.70; Si61 7.43 14.19 11.81; O78 3.57 12.97 12.50; Si81 4.46 11.69 12.98; O85 6.33 13.67 12.84; H111 3.60 10.58 13.36; F112 5.20 12.00 14.34; H113 5.36 14.98 15.56; O114 6.22 15.07 15.14; H115 6.30 14.08 13.74; H116 6.30 16.00 14.89"}, "run_times": ["search for the lowest product with the learned potential PET-MAD and D3(BJ), 2 runs (113 to 116 atoms): 534 to 629 s each on 16 vCPUs (AMD EPYC).", "search for the step's paths with the learned potential PET-MAD and D3(BJ) (116 atoms): 4,872 s on 16 vCPUs (AMD EPYC).", "starts for a second search with the learned potential PET-MAD and D3(BJ) (116 atoms): 601 s on 8 vCPUs (AMD EPYC).", "searches for saddles and their ends with a learned potential, and not DFT (116 atoms): 148 s on one shared H100.", "single points on a second search's paths with the learned potential PET-MAD and D3(BJ) (116 atoms): 202 s on 4 vCPUs (AMD EPYC).", "first guesses at the step's saddles with the learned potential PET-MAD and D3(BJ) (113 atoms): 484 s on 16 vCPUs (AMD EPYC).", "relaxations with a learned potential, and not DFT (113 atoms): 43 s on one shared H100.", "checks of the proposed structures with the learned potential PET-MAD and D3(BJ) (113 atoms): 19 s on 8 vCPUs (Intel Xeon).", "search for adsorbed complexes with the learned potential PET-MAD and D3(BJ), 2 runs (116 atoms): 683 to 937 s each on 16 vCPUs (AMD EPYC, Intel Xeon).", "single points of a molecule or a capped cluster in HSE06-D3(BJ), ωB97M-V, r²SCAN+rVV10, in a triple-zeta basis, in PySCF, 8 runs (2 to 16 atoms): 10 to 161 s each on 8 vCPUs (AMD EPYC, Intel Xeon).", "CCSD(T) of a molecule or a capped cluster in a triple-zeta basis, with MP2 in a quadruple-zeta one, in PySCF, 5 runs (2 to 13 atoms): 6 to 199 s each on 8 vCPUs (AMD EPYC, Intel Xeon).", "CCSD(T) of a molecule or a capped cluster in a triple-zeta basis, with MP2 in a quadruple-zeta one, in PySCF, 3 runs (16 atoms): 215 to 413 s each on 16 vCPUs (AMD EPYC)."]}